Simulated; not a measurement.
{"material": "amorphous Ta₇₃Zn₁₈W₉ oxide", "family": "optical oxide films and glasses", "design": {"base": "Ta", "second": "W", "second_percent": 9, "third": "Zn", "third_percent": 18, "fourth": null, "fourth_percent": 0}, "nominal_atomic_percent": {"O": 69.47, "Ta": 22.29, "W": 2.75, "Zn": 5.5}, "method": "One cell of this glass, which learned potentials quenched from the melt and DFT then relaxed. One cell's values scatter about the glass's. Springs kept the hot anions from pairing. So fast a quench leaves more disorder than a real glass has, and the composition may really crystallise or unmix. VASP then calculated the cells in r²SCAN+rVV10 at one k-point, without spin. A cell counts as relaxed if no force is over 0.15 eV/Å. A learned potential proposes how the ions follow a strain or a field, and directions in which it slides are pinned. That can leave one cell's modulus a fifth too high. The moduli are Voigt's averages, an upper bound. Neighbours are counted within 1.32 times the cation's usual distance to its three nearest anions, and their means are over the cations. The mean bond length averages each kind of bond's median. The formation energy is from the elements' crystals and molecules, whose runs had their own cutoff and k-meshes, with no correction. The electrons' responses are plain r²SCAN's. The spectrum is of independent electrons on a finer mesh, with the empty bands raised by HSE06's shift. Tauc's line is fitted where α is 30,000 to 200,000 per cm, and no gap is given where it ends well below the cells' lowest transitions. The index is at 633 nm, from ε∞ in a finite field, with that spectrum's dispersion.", "check_against_measurements": {"summary": "Against measurements on dense films and bulk glasses of oxides and oxynitrides, this method's mean error, and its root-mean-square error in a change, were: density 1% low and 5% (45 cases); Young's modulus 18% low and 21% (29 cases); index 1% high and 3% (34 cases); dielectric constant κ 3% low and 37% (76 cases); Tauc gap 13% low and 23% (31 cases, and 1 with no value). Over amorphous materials of all sorts, they were 1% high and 2% for 50 bond lengths, and 1% high and 13% for 53 coordination numbers. No formation energy or thermal conductivity was compared.", "properties": {"density": {"bar": "met", "least_change_taken_as_resolved": "12%"}, "Young's modulus": {"bar": "missed, with an error in a change of 21% (23% among films), against a bar of 11% and 64% for predicting no change", "least_change_taken_as_resolved": "26%"}, "refractive index": {"bar": "missed, with an error in a change of 4.1% among films, against a bar of 3.5% and 19% for predicting no change", "least_change_taken_as_resolved": "7%"}, "dielectric constant κ": {"bar": "missed, with an error in a change of 37% (45% among films), against a bar of 15% and 90% for predicting no change", "least_change_taken_as_resolved": "57%"}, "Tauc gap": {"bar": "missed, with an error in a change of 23%, against a bar of 9% and 39% for predicting no change", "least_change_taken_as_resolved": "26%"}, "mean bond length": {"bar": "missed, with an error in a change of 2.7% among films, against a bar of 2% and 22% for predicting no change", "least_change_taken_as_resolved": "4%"}, "mean coordination number": {"bar": "missed, with an error in a change of 13% (15% among films), against a bar of 10% and 69% for predicting no change", "least_change_taken_as_resolved": "17%"}}}, "atoms_in_the_cell": {"O": 69, "Ta": 22, "W": 3, "Zn": 5}, "density_g_per_cm3": 6.98, "youngs_modulus_gpa": 76.233, "mean_coordination": 5.5, "mean_bond_length_angstrom": 1.962, "formation_energy_ev_per_atom": -2.771, "bulk_modulus_gpa": 53.144, "shear_modulus_gpa": 30.229, "failures": [], "structure_from_the_learned_potential": {"cubic_cell_side_angstrom": 11.384, "positions_angstrom": {"O": [[9.881, 11.138, 3.672], [4.671, 4.938, 3.749], [5.481, 8.063, 2.664], [3.903, 8.615, 8.577], [8.146, 1.368, 4.73], [1.762, 2.854, 9.828], [2.684, 7.844, 3.85], [2.297, 7.528, 0.741], [5.61, 10.605, 8.905], [2.322, 1.402, 0.451], [3.791, 0.557, 7.297], [11.062, 7.741, 0.163], [6.604, 5.572, 9.564], [7.145, 1.278, 9.965], [1.73, 10.306, 1.534], [4.463, 2.835, 1.239], [9.798, 1.4, 8.821], [4.392, 0.044, 1.992], [8.947, 2.947, 11.124], [5.14, 6.781, 5.197], [1.757, 4.286, 3.28], [1.09, 10.026, 4.171], [4.234, 5.671, 7.713], [6.125, 3.161, 5.21], [10.15, 4.376, 2.773], [10.971, 5.04, 5.507], [0.843, 8.518, 9.551], [2.025, 6.086, 9.903], [3.725, 2.499, 3.576], [0.42, 1.234, 2.501], [4.707, 9.173, 5.985], [6.705, 1.807, 2.577], [5.538, 9.685, 0.054], [4.326, 2.797, 8.898], [2.546, 4.271, 0.634], [4.377, 4.587, 10.398], [5.257, 0.467, 4.54], [6.48, 2.921, 7.987], [4.683, 7.288, 10.62], [10.966, 3.588, 8.156], [7.44, 8.369, 9.911], [11.122, 2.322, 4.633], [7.204, 10.486, 2.872], [8.798, 3.491, 6.499], [8.932, 0.717, 1.128], [1.173, 0.243, 8.557], [0.029, 0.235, 6.202], [8.931, 10.532, 10.228], [0.11, 7.884, 5.457], [6.566, 5.221, 6.941], [8.28, 5.63, 0.715], [11.284, 6.164, 8.028], [8.428, 8.665, 1.081], [11.019, 10.187, 0.24], [2.602, 7.434, 6.411], [6.622, 0.676, 7.069], [2.148, 0.833, 4.975], [8.838, 4.949, 8.937], [4.452, 1.086, 10.454], [8.848, 6.544, 7.069], [11.148, 1.379, 10.828], [10.994, 5.134, 10.831], [7.607, 5.529, 4.111], [1.931, 9.917, 6.687], [9.499, 7.291, 9.709], [2.59, 10.018, 10.552], [6.229, 7.727, 7.923], [3.957, 5.924, 1.784], [1.522, 2.288, 7.22]], "Ta": [[3.451, 4.025, 2.359], [0.226, 6.695, 9.747], [9.197, 4.711, 10.798], [8.286, 0.506, 2.892], [0.024, 4.0, 4.017], [1.295, 9.021, 0.191], [3.394, 2.777, 10.759], [0.316, 1.959, 8.904], [3.373, 6.144, 11.219], [8.99, 1.029, 10.501], [7.809, 6.782, 8.621], [9.447, 8.868, 11.024], [4.398, 7.672, 7.0], [4.295, 6.994, 3.415], [0.773, 0.497, 0.891], [10.014, 4.9, 7.178], [0.144, 0.35, 4.375], [7.431, 2.23, 6.194], [6.183, 5.088, 5.129], [5.374, 4.513, 8.577], [5.586, 8.9, 9.742], [5.644, 1.2, 8.844]], "W": [[5.013, 1.305, 3.03], [2.031, 0.636, 6.754], [1.614, 8.635, 5.292]], "Zn": [[5.22, 10.926, 6.234], [2.161, 9.673, 8.659], [8.543, 5.352, 2.518], [6.616, 9.186, 1.594], [3.96, 10.944, 0.186]]}}, "structure_relaxed_by_dft": {"cubic_cell_side_angstrom": 11.236, "positions_angstrom": {"O": [[9.874, 10.954, 3.488], [4.699, 4.849, 3.783], [5.39, 8.053, 2.756], [3.781, 8.479, 8.553], [8.16, 1.332, 4.651], [1.707, 2.929, 9.626], [2.571, 7.578, 3.871], [2.246, 7.466, 0.811], [5.492, 10.43, 8.769], [2.053, 1.414, 0.421], [3.869, 0.557, 7.198], [10.839, 7.645, 0.201], [6.801, 5.429, 9.602], [6.938, 1.256, 9.921], [1.331, 10.349, 1.656], [4.355, 2.679, 1.266], [9.572, 1.501, 8.54], [4.314, 11.224, 2.041], [8.526, 3.036, 10.847], [5.094, 6.636, 5.264], [1.735, 4.099, 3.22], [1.101, 9.783, 4.164], [4.242, 5.548, 7.708], [6.123, 3.084, 5.228], [9.768, 3.802, 2.65], [10.84, 4.909, 5.094], [0.752, 8.421, 9.503], [1.991, 5.965, 9.824], [3.818, 2.441, 3.664], [0.394, 1.599, 2.596], [4.532, 9.008, 5.887], [6.715, 1.892, 2.477], [5.499, 9.572, 0.076], [4.264, 2.792, 8.794], [2.528, 4.227, 0.67], [4.404, 4.504, 10.38], [5.384, 0.414, 4.505], [6.445, 2.884, 7.911], [4.678, 7.149, 10.536], [10.936, 3.588, 7.766], [7.405, 8.281, 9.673], [10.916, 2.169, 4.881], [7.206, 10.514, 2.66], [8.708, 3.578, 6.272], [9.238, 0.9, 1.081], [1.222, 0.269, 8.454], [0.084, 0.111, 6.145], [8.697, 10.498, 10.03], [11.208, 7.753, 5.479], [6.632, 5.267, 7.01], [8.117, 5.695, 0.768], [0.004, 6.153, 7.841], [8.296, 8.593, 1.02], [10.766, 10.135, 0.073], [2.46, 7.166, 6.434], [6.645, 0.612, 7.037], [2.206, 0.721, 4.864], [8.822, 4.943, 8.51], [4.256, 1.026, 10.294], [8.843, 6.662, 6.741], [10.918, 1.524, 10.531], [10.615, 5.037, 10.576], [7.56, 5.491, 4.086], [1.936, 9.721, 6.663], [9.371, 7.158, 9.503], [2.498, 9.878, 10.565], [6.078, 7.62, 7.834], [3.953, 5.831, 1.848], [1.639, 2.234, 7.046]], "Ta": [[3.447, 3.933, 2.428], [0.186, 6.56, 9.638], [8.736, 4.804, 10.509], [8.326, 0.642, 2.785], [11.193, 3.595, 3.772], [1.152, 8.965, 0.306], [3.288, 2.735, 10.642], [0.321, 2.022, 8.651], [3.301, 6.078, 11.173], [8.856, 1.127, 10.26], [7.776, 6.696, 8.271], [9.238, 8.787, 10.771], [4.246, 7.529, 6.976], [4.265, 6.889, 3.483], [0.428, 0.678, 0.942], [10.026, 4.982, 6.852], [0.231, 0.309, 4.332], [7.484, 2.172, 6.165], [6.211, 5.001, 5.168], [5.404, 4.452, 8.613], [5.521, 8.746, 9.635], [5.523, 1.164, 8.71]], "W": [[5.058, 1.261, 3.006], [2.109, 0.55, 6.664], [1.528, 8.405, 5.304]], "Zn": [[5.318, 10.661, 6.178], [2.065, 9.561, 8.654], [8.425, 5.112, 2.476], [6.529, 9.054, 1.627], [3.905, 10.789, 0.248]]}}, "run_times": ["melt and quench on the learned potential PET-MAD-S 1.6 (with VASP's single points, to correct its pressure), 6 runs (97 to 101 atoms): 7,798 to 8,790 s each on 4 vCPUs (AMD EPYC).", "r²SCAN+rVV10 relaxation in VASP, 6 runs (97 to 101 atoms): 924 to 3,893 s each on 16 vCPUs (AMD EPYC, Intel Xeon).", "r²SCAN response to a field in VASP, 4 runs (97 to 101 atoms): 2,451 to 6,318 s each on 16 vCPUs (AMD EPYC, Intel Xeon).", "r²SCAN+rVV10 force constants in VASP, 4 runs (97 to 101 atoms): 928 to 3,127 s each on 16 vCPUs (AMD EPYC, Intel Xeon).", "r²SCAN+rVV10 elastic constants in VASP, 6 runs (97 to 101 atoms): 1,688 to 3,969 s each on 16 vCPUs (AMD EPYC, Intel Xeon).", "HSE06 levels in VASP, 4 runs (97 to 101 atoms): 282 to 401 s each on 16 vCPUs (AMD EPYC, Intel Xeon).", "r²SCAN optical spectrum in VASP, 4 runs (97 to 101 atoms): 633 to 1,868 s each on 16 vCPUs (AMD EPYC, Intel Xeon).", "r²SCAN response to a field in VASP (again, by damped steps, as the Born charges had missed their sum rule) (99 atoms): 6,030 s on 16 vCPUs (AMD EPYC)."]}